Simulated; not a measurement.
{"formula": "NiRh5Pt4", "space_group": "P4/mmm", "property": "magnetocrystalline anisotropy and orbital moments", "method": {"name": "r²SCAN with spin–orbit coupling, in the projected form, by second variation, summed by tetrahedra", "program": "dft", "known_error": "On 20 ferromagnetic metals in our tests, given their measured structures and orders, it had the measured easy direction for 16 and the anisotropy constant within a factor of two for 10, but another order can reverse its sign. r²SCAN has no unique form for spins that can tilt. On 60 random magnets with small cells, in the DFT code but with smearing, older PAW data and coarser k-meshes, the spin–orbit part in its multicollinear form, which we trust less, differed from the projected form's by a median of 21%, and had the other sign for 6. In the projected form, second variation came within 10% of self-consistent runs for 56 of the 58 of those that had both."}, "notes": ["With so heavy an element, second variation can be a third off a self-consistent result.", "The anisotropy is for 0 K, and includes the dipolar energy. We haven't tested the orbital moments against measurements.", "The remaining notes are on the crystal's structure and ground state.", "r²SCAN can give a metal moments that are too large, or that the real one lacks, and can choose the wrong order."], "caution": "The crystal's structure or ground state is in some doubt; see the notes after the results.", "structure": {"cell": {"a": 2.726, "c": 18.984}, "sites": [["Ni", "1a", 0, 0, 0], ["Rh", "1d", 0.5, 0.5, 0.5], ["Rh", "2h", 0.5, 0.5, 0.0885], ["Rh", "2h", 0.5, 0.5, 0.2945], ["Pt", "2g", 0, 0, 0.1922], ["Pt", "2g", 0, 0, 0.3973]], "relaxed_in": "r²SCAN", "starting_structure": "a calculated one from the Alexandria database"}, "values": {"anisotropy_constant_MJ_per_m3": 1.67, "anisotropy_energy_meV_per_magnetic_atom": 0.29, "easy_axis": "c", "direction_is_clear_of_the_k_point_error": true, "spin_magnetisation_T": 0.1, "orbital_moments_μB": {"spins along c": {"Ni": 0.062, "Rh1": 0.009, "Rh2": 0.037, "Rh3": 0.018, "Pt1": 0.025}, "spins along a": {"Ni": 0.058, "Rh1": 0.017, "Rh2": 0.039, "Rh3": 0.023, "Pt1": 0.032}}}, "ground_state": {"method": "r²SCAN", "program": "dft", "energy_above_hull_meV_per_atom": 44, "magnetic_order": "ferrimagnetic", "kind_of_order_is_decided_in_this_method": false}, "notes_on_the_results": {"notes": ["In the calculated order, spins are parallel out to 3.86 Å, and opposed in all of the Rh2–Rh3 pairs at 3.91 Å and in none of the Rh2–Rh2 pairs at 4.33 Å. That leaves out the Rh atoms with smaller moments. An element's sites are numbered as they come in the structure. The real crystal's pattern can be another.", "Spin–orbit coupling is added to the collinear state by second variation. In r²SCAN the spin moments within atomic spheres are Ni 0.95, Rh1 0.49, Rh2 0.53, Rh3 −0.55, Pt1 −0.09 μB. The magnetic atoms are taken to be those of Ni, Rh2 and Rh3.", "The easy axis is c. Spins at right angles to it, along a, cost 0.295 meV per magnetic atom more, so K = 1.67 MJ/m³, to within about 0.04 from the k-points and how they are summed.", "In meV per magnetic atom, the energy along a less that along c is made of +0.296 from spin–orbit coupling in second variation with smearing, +0.008 from removing the smearing and −0.008 from the dipolar fields between the atoms (without a sample's shape). Half the change in each element's spin–orbit energy is Ni +0.005, Rh +0.070, Pt +0.082. That splits what two elements cause together equally between them, and would add up to the first part if second order were exact. Here the shares add up to +0.158, which is far from it, so they are at best a rough guide to which element causes the anisotropy.", "Orbital moments are means over a site's atoms, projected on orthogonalised (Löwdin) atomic orbitals, in second variation, and positive where parallel to the atom's spin.", "The anisotropy field 2|K|/M would be 44.0 T and the hardness 15.16, but no field, magnetic hardness or energy product is given as a value where μ₀M is under 0.2 T.", "The dipolar part is summed over the spin density of the run without spin–orbit coupling. It leaves out each atom's field on itself, taking an atom to be all the points that lie nearest to it.", "In its projected form, r²SCAN sees the spin density only along the direction that is being tested, so a tilt of the spins away from that direction has no exchange field.", "The moments in this calculation differ from the ground state's by up to 0.11 μB, so it may be in another electronic state, with another anisotropy.", "The finest k-mesh has 2,592 points. The directions' energies are summed on it by tetrahedra, which have no smearing but converge more slowly with the k-mesh. The density, the spin and orbital moments and the elements' shares have a Gaussian smearing of 0.1 eV. The PAW data and the cutoff, of 627 eV, are the defaults of the DFT code.", "The remaining notes are on the crystal's structure and ground state.", "The magnetic order is undecided, since the lowest states are too close to rank with confidence."]}, "run_times": {"this_property": ["r²SCAN single point (10 atoms, 324 k-points, spin-polarised): 3.6 min on 4 vCPUs (Intel Xeon).", "NumPy and SciPy, dipolar sum over the spin density: 16 s on 4 vCPUs (Intel Xeon).", "r²SCAN single point with force-theorem magnetic anisotropy, continued from the converged state, 2 runs (10 atoms, 324 k-points, spin-polarised): 4.6 min and 17 min (2,592-point k-mesh for the non-self-consistent bands) on 4 vCPUs (Intel Xeon).", "Together these used 1.7 vCPU-hours."]}}